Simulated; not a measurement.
{"material": "amorphous Ga₀.₆Dy₀.₄O₁.₅ on GaN", "family": "amorphous insulators on GaN and silicon carbide", "design": {"channel": "GaN", "host": "Ga", "guest": "Dy", "share": 0.4, "nitrogen": 0}, "what": "one cell of amorphous Ga₀.₆Dy₀.₄O₁.₅", "formula": "Dy18Ga26O66", "method": "Quenched from the melt with the learned potential PET-MAD, which also gave the vibrations, and relaxed with its cell in r²SCAN (our DFT code). The gap with vibrations is from one snapshot, so its difference from the gap at rest is noisy. A gap is at Γ. It passes over one filled level for every 20 anions, and up to as many empty ones that are spread over fewer than ten atoms. The optical permittivity is from r²SCAN in VASP.", "check_against_measurements": {"summary": "Barriers for holes were compared with 18 photoemission values from three groups, mostly of simple oxides on GaN. A change of insulator within one group's values was 0.63 eV off, against 1.03 eV for predicting no change, but among the metal oxides alone it was hardly better than predicting no change. Barriers for electrons failed the same check (1.6 eV off, no better than no change), and oxynitrides, the interface's own dipole and the other properties are unchecked.", "properties": {"barrier for holes": {"bar": "missed, with an error in a change of 0.63 eV, where 0.5 was allowed and predicting no change gives 1.03", "least_change_taken_as_resolved": "0.65 eV"}}, "failed": {"barrier for electrons": "an error in a change of 1.63 eV, against a bar of 0.50 and 1.60 for predicting no change"}}, "known_limit": "Against 12 measured cases on GaN and SiC, ten of this method's conduction edges were within about 0.8 eV, as often high as low. MgO's was about 3 eV too low, and that of an oxide of Al and Ti 1.5 eV too high. So a change in the barrier for electrons between insulators was no better than predicting none. Where our DFT code holds a lanthanide's 4f shell in the core, it uses pslibrary's PAW files with an added f projector. That projector was set by agreement with VASP, so a repeat in VASP isn't wholly independent.", "caveats": ["The learned potential treated Dy as Y. DFT has Dy with its 4f shell in the core, so the edges leave out any 4f levels.", "By our own rule, a cell is partly crystallised if its cations' strongest Bragg peak is over half a perfect crystal's. Glassy ones have 0.15 to 0.4 of it, and some lie between.", "The hybrid's gaps of these glasses can miss those of real films by about 2 eV either way. Silica's is 9.9 eV against a measured 8.9 (Afanas'ev and Stesmans, 2000), and MgO's barriers on GaN are 2.3 eV for holes and 0.1 for electrons, against a measured 1.2 and 2.8 (Supardan and colleagues, 2019)."], "quench_ps": 13.8, "partly_crystallised": false, "density_g_cm3": 6.415, "optical_permittivity_zz": 3.457, "gap_ev": {"r2scan": 3.442, "hse06": 4.53, "dielectric_dependent_pbe0": 5.651, "dielectric_dependent_pbe0_with_vibrations": 5.341}, "cations": {"Dy": {"anions_around": 6.611, "median_bond_angstrom": 2.307}, "Ga": {"anions_around": 4.308, "median_bond_angstrom": 1.864}}, "largest_force_left_ev_angstrom": 0.054, "structure_from_learned_potential": {"lattice_angstrom": [[11.486, 0.0, 0.0], [0.0, 11.486, 0.0], [0.0, 0.0, 11.486]], "sites_fractional": [["Dy", 0.4676, 0.0733, 0.0666], ["O", 0.3008, 0.9754, 0.9841], ["O", 0.8492, 0.6863, 0.8725], ["Ga", 0.8915, 0.8057, 0.9935], ["O", 0.9104, 0.6393, 0.6015], ["Ga", 0.1528, 0.9267, 0.484], ["O", 0.1531, 0.5758, 0.7074], ["O", 0.3131, 0.9172, 0.4684], ["Ga", 0.6104, 0.9499, 0.3508], ["O", 0.5958, 0.7677, 0.744], ["O", 0.9555, 0.9228, 0.1205], ["O", 0.5761, 0.5637, 0.4096], ["O", 0.6557, 0.5415, 0.7718], ["Ga", 0.383, 0.7744, 0.4717], ["O", 0.6324, 0.3574, 0.355], ["Ga", 0.6843, 0.3847, 0.7939], ["Ga", 0.6968, 0.6819, 0.8345], ["Ga", 0.8542, 0.2777, 0.3682], ["Ga", 0.0454, 0.851, 0.2318], ["O", 0.0287, 0.3894, 0.6481], ["Ga", 0.763, 0.2034, 0.9538], ["O", 0.157, 0.5721, 0.1877], ["O", 0.2309, 0.2984, 0.5319], ["Ga", 0.7242, 0.5037, 0.3569], ["O", 0.3503, 0.0159, 0.224], ["Dy", 0.351, 0.1135, 0.4938], ["O", 0.4042, 0.5497, 0.8608], ["Dy", 0.7506, 0.1, 0.6366], ["O", 0.4485, 0.2626, 0.4074], ["Ga", 0.4794, 0.6027, 0.996], ["O", 0.0613, 0.836, 0.58], ["O", 0.1749, 0.7912, 0.8809], ["Ga", 0.6127, 0.8158, 0.0691], ["Ga", 0.3726, 0.2904, 0.2651], ["Ga", 0.507, 0.1833, 0.7389], ["O", 0.0107, 0.2617, 0.3355], ["Dy", 0.1536, 0.2179, 0.6846], ["Dy", 0.872, 0.798, 0.4769], ["O", 0.4351, 0.4521, 0.579], ["O", 0.8634, 0.4406, 0.4255], ["O", 0.586, 0.9601, 0.1874], ["O", 0.1257, 0.1217, 0.1123], ["Dy", 0.4866, 0.5934, 0.6975], ["O", 0.7543, 0.8758, 0.0336], ["O", 0.3598, 0.7156, 0.0289], ["Ga", 0.2023, 0.0715, 0.239], ["Dy", 0.0077, 0.9805, 0.7001], ["O", 0.4987, 0.461, 0.0618], ["O", 0.9524, 0.1584, 0.6812], ["O", 0.3801, 0.9036, 0.7751], ["Dy", 0.7832, 0.0246, 0.159], ["Dy", 0.8846, 0.5105, 0.9843], ["O", 0.3563, 0.1396, 0.6813], ["Dy", 0.1545, 0.6625, 0.0273], ["O", 0.8887, 0.1308, 0.0149], ["O", 0.1728, 0.8301, 0.1336], ["Dy", 0.3939, 0.3573, 0.927], ["O", 0.3692, 0.4475, 0.3108], ["O", 0.3538, 0.6724, 0.5837], ["O", 0.5171, 0.898, 0.9652], ["O", 0.955, 0.6814, 0.0855], ["Ga", 0.9074, 0.2955, 0.7471], ["Ga", 0.2537, 0.5595, 0.3059], ["O", 0.1537, 0.0664, 0.5627], ["O", 0.0495, 0.5703, 0.9], ["O", 0.5456, 0.0635, 0.4369], ["Ga", 0.101, 0.4502, 0.8042], ["O", 0.1443, 0.4844, 0.4066], ["Ga", 0.1402, 0.3173, 0.4032], ["Dy", 0.6426, 0.353, 0.1391], ["O", 0.5357, 0.3293, 0.8084], ["O", 0.7712, 0.1856, 0.464], ["O", 0.7396, 0.3735, 0.9616], ["O", 0.5986, 0.0433, 0.7522], ["O", 0.4172, 0.1583, 0.8937], ["Ga", 0.6085, 0.2153, 0.4478], ["O", 0.3181, 0.7028, 0.3373], ["Dy", 0.1027, 0.9744, 0.9872], ["Dy", 0.0284, 0.7063, 0.752], ["O", 0.5935, 0.2238, 0.6072], ["Dy", 0.9632, 0.5717, 0.2537], ["O", 0.5327, 0.8159, 0.4122], ["Dy", 0.3591, 0.8266, 0.1975], ["O", 0.8019, 0.3962, 0.6754], ["O", 0.2394, 0.2137, 0.3157], ["O", 0.9776, 0.3561, 0.8769], ["O", 0.7682, 0.9275, 0.3422], ["Ga", 0.9034, 0.4833, 0.5838], ["O", 0.7646, 0.6694, 0.366], ["O", 0.1533, 0.0679, 0.8168], ["Ga", 0.4865, 0.4293, 0.4306], ["O", 0.9687, 0.8853, 0.8675], ["O", 0.5407, 0.7285, 0.1872], ["O", 0.1107, 0.9689, 0.3302], ["O", 0.4308, 0.2563, 0.1261], ["Ga", 0.3284, 0.8303, 0.9124], ["O", 0.7637, 0.4946, 0.1997], ["O", 0.9811, 0.4336, 0.1213], ["Dy", 0.2468, 0.4955, 0.576], ["O", 0.8096, 0.2299, 0.22], ["O", 0.6475, 0.1602, 0.0545], ["Dy", 0.9856, 0.2505, 0.1298], ["O", 0.8416, 0.9358, 0.6137], ["O", 0.76, 0.2204, 0.7968], ["O", 0.2296, 0.3537, 0.8099], ["Ga", 0.3148, 0.0511, 0.8242], ["O", 0.9985, 0.7466, 0.3384], ["Ga", 0.6089, 0.6998, 0.3286], ["Ga", 0.542, 0.9062, 0.8025], ["O", 0.6219, 0.6757, 0.9785]]}, "structure_after_r2scan": {"lattice_angstrom": [[11.838, -0.116, -0.155], [-0.116, 11.235, 0.26], [-0.155, 0.26, 11.285]], "sites_fractional": [["Dy", 0.5049, 0.0846, 0.0902], ["O", 0.2673, 0.9358, 0.9641], ["O", 0.8148, 0.6788, 0.8885], ["Ga", 0.8864, 0.8137, 0.0292], ["O", 0.8675, 0.6338, 0.5856], ["Ga", 0.1662, 0.9423, 0.4795], ["O", 0.0509, 0.5291, 0.6602], ["O", 0.3223, 0.9485, 0.4631], ["Ga", 0.6165, 0.9752, 0.3989], ["O", 0.5846, 0.7782, 0.752], ["O", 0.9463, 0.9269, 0.1477], ["O", 0.5228, 0.6047, 0.4475], ["O", 0.631, 0.5392, 0.7522], ["Ga", 0.375, 0.7988, 0.4466], ["O", 0.6397, 0.4001, 0.4061], ["Ga", 0.6858, 0.3868, 0.7592], ["Ga", 0.6704, 0.6678, 0.8371], ["Ga", 0.904, 0.2747, 0.4117], ["Ga", 0.0539, 0.8458, 0.2415], ["O", 0.9849, 0.3187, 0.5553], ["Ga", 0.7938, 0.2097, 0.9341], ["O", 0.1842, 0.5695, 0.1716], ["O", 0.2425, 0.3001, 0.5534], ["Ga", 0.7367, 0.5028, 0.3231], ["O", 0.3621, 0.0092, 0.1978], ["Dy", 0.3614, 0.1321, 0.5349], ["O", 0.3812, 0.5694, 0.7868], ["Dy", 0.7674, 0.0181, 0.6325], ["O", 0.4691, 0.2701, 0.4377], ["Ga", 0.4306, 0.595, 0.9392], ["O", 0.0581, 0.8475, 0.5451], ["O", 0.1406, 0.7582, 0.8041], ["Ga", 0.6071, 0.7888, 0.0661], ["Ga", 0.4097, 0.2937, 0.2843], ["Ga", 0.5587, 0.1774, 0.7512], ["O", 0.0518, 0.3185, 0.3302], ["Dy", 0.1195, 0.2189, 0.6799], ["Dy", 0.8813, 0.7865, 0.4714], ["O", 0.4183, 0.4566, 0.5983], ["O", 0.8773, 0.4538, 0.3953], ["O", 0.6217, 0.0107, 0.2403], ["O", 0.1453, 0.1379, 0.1203], ["Dy", 0.4965, 0.6336, 0.6398], ["O", 0.7441, 0.8614, 0.0636], ["O", 0.3217, 0.703, 0.9786], ["Ga", 0.2329, 0.0774, 0.2411], ["Dy", 0.0429, 0.9447, 0.7096], ["O", 0.4404, 0.443, 0.9978], ["O", 0.9453, 0.0991, 0.6651], ["O", 0.3725, 0.9188, 0.7688], ["Dy", 0.7915, 0.0452, 0.1692], ["Dy", 0.8541, 0.5223, 0.0211], ["O", 0.3953, 0.1668, 0.7222], ["Dy", 0.1213, 0.6649, 0.0121], ["O", 0.9077, 0.1394, 0.024], ["O", 0.1525, 0.8295, 0.12], ["Dy", 0.3856, 0.3505, 0.8353], ["O", 0.3917, 0.4545, 0.3087], ["O", 0.3305, 0.6979, 0.5686], ["O", 0.5103, 0.902, 0.9893], ["O", 0.9534, 0.6766, 0.0978], ["Ga", 0.8792, 0.252, 0.6811], ["Ga", 0.2853, 0.5724, 0.2968], ["O", 0.1751, 0.0643, 0.5829], ["O", 0.0132, 0.5483, 0.8988], ["O", 0.5792, 0.0838, 0.5082], ["Ga", 0.0597, 0.4339, 0.8037], ["O", 0.1863, 0.5036, 0.4126], ["Ga", 0.1837, 0.3312, 0.4088], ["Dy", 0.6056, 0.3637, 0.0519], ["O", 0.5685, 0.3036, 0.8555], ["O", 0.7896, 0.2052, 0.5138], ["O", 0.766, 0.3771, 0.9263], ["O", 0.6079, 0.0254, 0.7609], ["O", 0.3878, 0.1681, 0.9505], ["Ga", 0.6359, 0.2459, 0.4886], ["O", 0.3186, 0.7313, 0.3095], ["Dy", 0.088, 0.9998, 0.0011], ["Dy", 0.952, 0.6881, 0.7521], ["O", 0.6046, 0.2929, 0.6392], ["Dy", 0.0258, 0.5393, 0.2768], ["O", 0.5315, 0.8346, 0.4308], ["Dy", 0.3457, 0.8308, 0.1331], ["O", 0.8183, 0.4058, 0.6752], ["O", 0.2745, 0.2128, 0.3288], ["O", 0.9902, 0.2896, 0.8053], ["O", 0.7608, 0.9342, 0.4529], ["Ga", 0.9158, 0.481, 0.5677], ["O", 0.7357, 0.6672, 0.3439], ["O", 0.1558, 0.0768, 0.8228], ["Ga", 0.4896, 0.442, 0.4552], ["O", 0.9779, 0.8674, 0.9061], ["O", 0.523, 0.7472, 0.1937], ["O", 0.1281, 0.9743, 0.3207], ["O", 0.5014, 0.2557, 0.173], ["Ga", 0.277, 0.8146, 0.8522], ["O", 0.7236, 0.4762, 0.162], ["O", 0.9788, 0.4341, 0.1255], ["Dy", 0.2448, 0.522, 0.6146], ["O", 0.8706, 0.1864, 0.2775], ["O", 0.6796, 0.166, 0.0444], ["Dy", 0.0029, 0.2496, 0.1536], ["O", 0.8734, 0.8596, 0.669], ["O", 0.7651, 0.1819, 0.778], ["O", 0.2066, 0.3833, 0.7781], ["Ga", 0.3144, 0.0639, 0.8529], ["O", 0.0032, 0.7249, 0.3374], ["Ga", 0.5874, 0.711, 0.3418], ["Ga", 0.5223, 0.9043, 0.8215], ["O", 0.5808, 0.6545, 0.9731]]}, "run_times": ["r²SCAN and HSE06 on the channel's crystal in our DFT code (4 atoms): 11 s on 16 vCPUs (Intel Xeon).", "melt, quench and vibrations of the glass with PET-MAD, 6 runs (110 atoms): 1,735 to 2,980 s each on 4 vCPUs (AMD EPYC).", "r²SCAN relaxation of the glass in our DFT code, 6 runs (110 atoms): 299 to 1,157 s each on 16 vCPUs (Intel Xeon).", "levels of the glass in our DFT code, once with HSE06 and twice with dielectric-dependent PBE0, 6 runs (110 atoms): 525 to 899 s each on 16 vCPUs (Intel Xeon).", "melt and quench of the insulator on the channel with PET-MAD, 10 runs (297 atoms): 724 to 2,977 s each on 16 vCPUs (AMD EPYC, Intel Xeon).", "r²SCAN relaxation of the stack in our DFT code, 10 runs (387 atoms): 393 to 1,155 s each on 16 vCPUs (Intel Xeon)."]}